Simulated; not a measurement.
{"formula": "Rb3YAc2Te6", "space_group": "C2/m", "property": "Bader charges", "method": {"name": "r²SCAN+rVV10, with Bader's analysis of the density", "program": "our DFT code", "known_error": "In our tests on over 100 crystals, our DFT code's and VASP's mean charges of an element differed by 0.01 e in the median, and by about 0.3 e at most, in perchlorates, where our DFT code's match a calculation with all the electrons."}, "notes": ["A Bader charge is not an oxidation state: in a salt it's usually smaller, and in an alloy it also counts how the atoms share the space.", "Our own script averages the atoms' charges, and gives any maximum of the density on a bond between two like atoms of a non-metal or metalloid to those atoms.", "The values leave out spin–orbit coupling.", "The remaining notes are on the crystal's structure and ground state.", "The gap in r²SCAN+rVV10 is typically 20 to 30% too narrow, by our tests.", "With spin–orbit coupling a gap in r²SCAN+rVV10 is usually too narrow, so it needn't be nearer the real one than the gap without."], "values": {"mean_charges_e": {"Rb": 0.78, "Y": 1.9, "Ac": 1.92, "Te": -1.35}, "mean_basin_volumes_Å3": {"Rb": 30.4, "Y": 17.1, "Ac": 27.7, "Te": 54.6}}, "structure": {"cell": {"a": 8.195, "b": 14.195, "c": 8.876, "beta": 107.99}, "sites": [["Rb", "2a", 0, 0, 0], ["Rb", "4g", 0, 0.3286, 0], ["Y", "2d", 0, 0.5, 0.5], ["Ac", "4h", 0, 0.166, 0.5], ["Te", "4i", 0.2561, 0, 0.7125], ["Te", "8j", 0.2279, 0.3422, 0.7108]], "relaxed_in": "r²SCAN+rVV10", "starting_structure": "a calculated one from the Alexandria database"}, "ground_state": {"method": "r²SCAN+rVV10", "program": "our DFT code", "energy_above_hull_meV_per_atom": 11, "magnetic_order": "none"}, "run_times": {"this_property": ["Our DFT code, r²SCAN+rVV10 single point with Bader charges (12 atoms, 100 k-points): 28 s on 16 vCPUs (Intel Xeon)."]}}